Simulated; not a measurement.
{"series": "Mo adatoms on faces of Ag", "what_changes": "the face", "about": "These values are gathered from the members' own records, and the series may have further members that aren't given here. A pair of members is compared in the methods that have both. The methods disagree on it if two put it in opposite orders, each by more than any stated margin, and it's otherwise too close to tell if one is within that margin. Signs are counted likewise. A percentage is null where the mean size is within the margin. Agreement between methods doesn't show that they're right.", "quantities": [{"quantity": "barrier for hopping, in the easiest direction, in eV", "methods_and_checks": ["Plane-wave PAW in the DFT code. Sites and paths were searched on a learned potential that was corrected to each member's first method, and were converged in every semilocal one, while any hybrid's values are single points. A barrier for hopping is the highest saddle on the lowest route that was found from the adatom's lowest site to a copy of it, less that site's energy. On flat faces, mostly of metals, r²SCAN+rVV10's barriers have a median error of 26% against 87 measurements, which misses our mark of 20%."], "members": [{"member": "Ag(100)", "r²SCAN+rVV10": 0.452, "PBEsol": 0.61, "RPBE": 0.457}, {"member": "Ag(111)", "r²SCAN+rVV10": 0.035, "PBEsol": 0.037, "RPBE": 0.027}], "agreement": {"margin": 0.02, "all methods": {"on_each_member's_sign": {"agree": 2, "disagree": 0}, "on_each_pair's_order": {"agree": 1, "disagree": 0}}, "PBEsol against r²SCAN+rVV10": {"on_each_member's_sign": {"agree": 2, "disagree": 0}, "on_each_pair's_order": {"agree": 1, "disagree": 0}, "mean_difference": 0.08, "mean_absolute_difference_as_percent_of_the_mean_size": 32.9, "mean_absolute_difference_in_changes_between_members_as_percent_of_their_mean_size": 37.4}, "RPBE against r²SCAN+rVV10": {"on_each_member's_sign": {"agree": 2, "disagree": 0}, "on_each_pair's_order": {"agree": 1, "disagree": 0}, "mean_difference": -0.0015, "mean_absolute_difference_as_percent_of_the_mean_size": 2.7, "mean_absolute_difference_in_changes_between_members_as_percent_of_their_mean_size": 3.1}}}, {"quantity": "barrier for exchange with a surface atom, in eV", "methods_and_checks": ["Plane-wave PAW in the DFT code. Sites and paths were searched on a learned potential that was corrected to each member's first method, and were converged in every semilocal one, while any hybrid's values are single points. In an exchange the adatom takes a surface atom's place, and that atom becomes the adatom. On flat faces, mostly of metals, r²SCAN+rVV10's barriers have a median error of 26% against 87 measurements, which misses our mark of 20%."], "members": [{"member": "Ag(100)", "r²SCAN+rVV10": 0.662, "PBEsol": 0.601, "RPBE": 0.423}, {"member": "Ag(110)", "note": "Its own record lists a doubt, and the adatom is only metastable on the surface. A rearranged structure has an adsorption energy of -2.81 eV in r²SCAN+rVV10.", "r²SCAN+rVV10": 0.205, "PBEsol": 0.191, "RPBE": 0.137}], "agreement": {"margin": 0.02, "all methods": {"on_each_member's_sign": {"agree": 2, "disagree": 0}, "on_each_pair's_order": {"agree": 1, "disagree": 0}}, "PBEsol against r²SCAN+rVV10": {"on_each_member's_sign": {"agree": 2, "disagree": 0}, "on_each_pair's_order": {"agree": 1, "disagree": 0}, "mean_difference": -0.0375, "mean_absolute_difference_as_percent_of_the_mean_size": 8.7, "mean_absolute_difference_in_changes_between_members_as_percent_of_their_mean_size": 10.3}, "RPBE against r²SCAN+rVV10": {"on_each_member's_sign": {"agree": 2, "disagree": 0}, "on_each_pair's_order": {"agree": 1, "disagree": 0}, "mean_difference": -0.154, "mean_absolute_difference_as_percent_of_the_mean_size": 35.4, "mean_absolute_difference_in_changes_between_members_as_percent_of_their_mean_size": 37.4}}}, {"quantity": "adsorption energy, in eV", "methods_and_checks": ["Plane-wave PAW in the DFT code. Sites and paths were searched on a learned potential that was corrected to each member's first method, and were converged in every semilocal one, while any hybrid's values are single points. An adsorption energy is from the clean slab and the free atom, and is negative where the atom binds. Against 26 measured adsorption energies of metal atoms, nearly all on metals, r²SCAN+rVV10's median error is 26% (0.53 eV; always guessing the measured median gives 15%), and it binds too strongly in 21. That misses our mark of 10%."], "members": [{"member": "Ag(100)", "r²SCAN+rVV10": -2.103, "PBEsol": -2.496, "RPBE": -1.642}, {"member": "Ag(110)", "note": "Its own record lists a doubt, and the adatom is only metastable on the surface. A rearranged structure has an adsorption energy of -2.81 eV in r²SCAN+rVV10.", "r²SCAN+rVV10": -2.481, "PBEsol": -2.921, "RPBE": -1.941}, {"member": "Ag(111)", "r²SCAN+rVV10": -1.944, "PBEsol": -2.243, "RPBE": -1.437}], "agreement": {"margin": 0.02, "all methods": {"on_each_member's_sign": {"agree": 3, "disagree": 0}, "on_each_pair's_order": {"agree": 3, "disagree": 0}}, "PBEsol against r²SCAN+rVV10": {"on_each_member's_sign": {"agree": 3, "disagree": 0}, "on_each_pair's_order": {"agree": 3, "disagree": 0}, "mean_difference": -0.377, "mean_absolute_difference_as_percent_of_the_mean_size": 17.3, "mean_absolute_difference_in_changes_between_members_as_percent_of_their_mean_size": 26.3}, "RPBE against r²SCAN+rVV10": {"on_each_member's_sign": {"agree": 3, "disagree": 0}, "on_each_pair's_order": {"agree": 3, "disagree": 0}, "mean_difference": 0.503, "mean_absolute_difference_as_percent_of_the_mean_size": 23.1, "mean_absolute_difference_in_changes_between_members_as_percent_of_their_mean_size": 14.7}}}]}